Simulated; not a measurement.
{"formula": "Ba2IrSi", "space_group": "P-3m1", "property": "optical response and colour of a metal", "method": {"name": "r²SCAN", "program": "dft", "known_error": "In our tests on 21 metals, its reflectance near 633 nm missed the measured one by 4 percentage points in the median, but by 19 to 28 in copper, TiN and AuAl₂, and in an earlier test by 38 in VN."}, "notes": ["The spectrum is that of independent particles, without local fields or spin–orbit coupling. The free electrons' damping isn't calculated, but taken as 0.1 eV. The transitions between bands are smeared by 0.1 eV, and their lifetimes, which would smooth peaks and dips, are left out.", "A reflectance is a flat surface's at normal incidence, and the colour is that of its mirror reflection in daylight. They and ε are means over polarisations. The film is free-standing and has that mean ε, and the sunlight is AM1.5G. The sphere is far smaller than the wavelength, and a value for a range is a mean over photon energy.", "The lowest plasmon is taken as the first energy at which ε₁ rises through zero with an ε₂ under 2, or under 5 if that zero is sharp. The strongest peak of energy loss can lie far higher. Over 8 eV ε₁ often grazes zero, so the plasmon can be many eV wide, and another zero could have counted. Its energy hasn't been tested against measurement."], "structure": {"cell": {"a": 5.556, "c": 4.625}, "sites": [["Ba", "2d", "1/3", "2/3", 0.2252], ["Ir", "1a", 0, 0, 0], ["Si", "1b", 0, 0, 0.5]], "relaxed_in": "r²SCAN", "starting_structure": "a calculated one from the Alexandria database"}, "values": {"unscreened_plasma_energy_of_free_electrons_eV": 3.35, "least_unscreened_plasma_energy_over_polarisations_eV": 1.83, "polarisation_of_plasmon_and_onset": "along c", "lowest_plasmon_eV": 8.89, "interband_onset_eV": null, "reflectance_percent": {"450 nm": 41, "550 nm": 45, "633 nm": 44, "650 nm": 44}, "permittivity_at_633_nm": {"ε1": 3.8, "ε2": 13}, "interband_ε2": {"0.5 eV": 4.1, "0.75 eV": 0.92, "1 eV": 2.8, "1.25 eV": 13, "1.5 eV": 14, "2 eV": 13, "3 eV": 10, "5 eV": 6.5}, "colour_CIELAB": {"L*": 72, "a*": 0, "b*": 4, "C*": 4}, "sunlight_absorbed_by_an_opaque_piece_percent": 58, "daylight_through_a_10_nm_film_percent": 38, "width_of_hyperbolic_range_eV": 0.2, "absorption_of_a_small_sphere_in_water_um2_per_um3": {"400 to 700 nm": 15, "700 to 1350 nm": 4.0}, "mean_interband_ε2_from_800_to_2500_nm": 6.8}, "ground_state": {"method": "r²SCAN", "program": "dft", "energy_above_hull_meV_per_atom": 60, "magnetic_order": "none"}, "notes_on_the_results": {"notes": ["The free electrons' plasma energy is 3.35 eV (1.8 across c and 5.2 along c). The plasmon is given for light polarised along c, where the crystal conducts best. That polarisation's ε₁ first rises through zero at 0.93 eV, but with an ε₂ of 5.6 that is too damped to count as a plasmon. The lowest zero that is sharp, or has little loss, is the plasmon at 8.89 eV.", "Up to 8 eV, the mean ε₂ of the transitions between bands has local peaks of 15 at 1.4 eV, 11 at 2.9 eV and 9.1 at 3.8 eV. For light polarised along c, the ε₂ of the transitions between bands is already over 1 at 0.3 eV, the lowest energy that is looked at, so no onset is given. But it falls under 1 higher up. Counting only energies below 5 eV, it stays there longest from 0.62 eV, and that stretch ends at 0.87 eV. A clear window, in which it stays under 1 just above the plasmon, is looked for only where the plasmon lies under 5 eV.", "At 633 nm, by axis, ε is 10 + 8.1i across c and −9.1 + 24i along c. Depending on the polarisation, it reflects 35% across c and 64% along c, a contrast of 30 points by the unrounded values.", "Between 0.5 and 5 eV, a small sphere of it in water absorbs with its most prominent peak at 0.58 eV, where its cross-section for each volume is 7.9 μm² per μm³ and ε is −1.7 + 4.7i for the polarisation that absorbs most. By 5 eV that cross-section has risen further, to 82. The sphere's plasmon needs ε₁ near −3.5 and a small ε₂.", "From 0.69 eV to 0.89 eV the crystal is hyperbolic: ε₁ is negative for one polarisation and positive for another, and in both larger in size than ε₂. The loss matters least at 0.78 eV, where ε is 5.2 + 1.7i across c and −19 + 6.1i along c. Its lower end is set by the positive ε₁, and just beyond it ε is 2.3 + 2.5i across c. Its upper end is set by the negative ε₁, and just beyond it ε is −3.9 + 5.1i along c."]}, "run_times": {"this_property": ["r²SCAN single point with independent-particle optics (4 atoms, 576 k-points, 70 bands, k·p interpolation between the k-points): 56 s on 4 vCPUs (Intel Xeon)."]}}